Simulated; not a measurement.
{"formula": "TeSe5", "space_group": "C2", "property": "point defect", "of": {"defect": "Br on Se's site", "site": ["Se", "4c", 0.1146, 0.6126, 0.3391]}, "method": {"name": "r²SCAN+rVV10 supercell at one k-point, searched from several starting structures in PBEsol, corrected for its size, and set against HSE06's band edges", "program": "VASP 6.6.1, with our DFT code for the band edges and the permittivity, and pydefect 0.10.1 for the correction", "known_error": "Twenty donors' levels were 0.15 eV from measured ones on average, but the seven deeper than 0.1 eV were 0.4 off and the worst 1.4; formation energies were 0.5 eV off for Schottky and Frenkel pairs, nearly all in halides, and a like calculation of neutral oxygen vacancies was 0.8 eV off."}, "notes": ["Br₂ is taken as no richer than at 1000 K and 1 bar, and all else is at 0 K.", "The remaining notes are on the crystal's structure and ground state.", "Without spin–orbit coupling, a narrow gap in r²SCAN+rVV10 of a compound of Sb, Te, Hg or Tl can be too wide as well as too narrow."], "caution": "Some of these results are doubtful; see the notes after them.", "values": {"host_band_gap_eV": 1.38, "stable_charges": [1, 0, -1], "transition_levels": [{"charges": "+1/0", "above_valence_band_eV": 0.71, "below_conduction_band_eV": 0.67}, {"charges": "0/-1", "above_valence_band_eV": 0.85, "below_conduction_band_eV": 0.53}], "formation_energy_with_fermi_level_at_valence_band_top_eV": {"+1": 0.94, "0": 1.66, "-1": 2.5}, "formation_energy_with_fermi_level_in_mid_gap_eV": 1.63, "growth_for_these_energies": {"favours_the_defect": "most", "chemical_potentials_from_elements_at_0_K_eV": {"Br": -1.08, "Se": 0.0}, "in_equilibrium_with": ["Br₂ gas at 1000 K and 1 bar", "elemental Se"]}, "unpaired_electrons": {"+1": 0, "0": 1, "-1": 0}, "capture_of_a_carrier": {"charge_before": 0, "captures": "hole", "zero_phonon_line_eV": 0.71, "relaxation_energy_eV": 0.36, "mean_phonon_energy_meV": 8, "huang_rhys_factor": 44.2, "classical_barrier_to_nonradiative_capture_eV": 0.09, "emission_peak_if_radiative_eV": 0.35, "emission_width_at_300_K_eV": 0.32}}, "structure": {"cell": {"a": 7.542, "b": 4.278, "c": 10.382, "beta": 90.66}, "sites": [["Te", "2a", 0, 0, 0], ["Se", "2b", 0, 0.9516, 0.5], ["Se", "4c", 0.1146, 0.6126, 0.3391], ["Se", "4c", 0.1149, 0.6164, 0.824]], "relaxed_in": "r²SCAN+rVV10", "starting_structure": "a calculated one, made by putting other elements into a structure from the Materials Project or the Crystallography Open Database and relaxing it with the learned potential PET-OMat"}, "ground_state": {"method": "r²SCAN+rVV10", "program": "our DFT code", "energy_above_hull_meV_per_atom": 1, "magnetic_order": "none"}, "notes_on_the_results": {"notes": ["Charges from +1 to −1 were calculated, in a supercell of 48 atoms whose images lie 11.4 Å apart. There, at one mean-value k-point, away from Γ, VASP relaxed 13 defect structures with PBEsol, and then, with r²SCAN+rVV10, the best at each charge that the defect held. A relaxation stops, often at its first step in the second functional, once it is predicted to gain under 4 meV more in the first or 8 meV in the second, and that gain is counted. One that runs out of steps may have up to 50 meV left. The size correction (after Kumagai and Oba) uses a static permittivity of 12.1 to 19.0 by axis. Of three sites it is on the one that is lowest at a charge of +1, by 0.02 and 0.27 eV in PBEsol. Its other charges were started only there, and on another site its levels may differ. Of the five sites that Se has, only three were calculated.", "Aligned by the mean electrostatic potential, HSE06's valence-band top lies 0.20 eV below r²SCAN+rVV10's, and its conduction-band bottom 0.27 eV above r²SCAN+rVV10's, whose gap is 0.90 eV with the supercell's settings. These values leave out spin–orbit coupling, which narrows the ground state's gap by 0.03 eV. Unless it is said below, a deep level stays put while those edges move, so its depth changes by that edge's shift.", "At a charge of +1, it has 2 Se at 2.66 to 2.80 Å, where Se had 2 Se at 2.38 to 2.41 Å, and lies 0.3 Å off the site. At a charge of 0, with one unpaired electron and 47% of the atoms' spin on one Se, it has 1 Se at 2.48 Å, where Se had 2 Se at 2.38 to 2.41 Å (of which 1 Se is now 3.16 Å away), and lies 0.4 Å off the site. At a charge of −1, it has 1 Se at 2.44 Å, where Se had 2 Se at 2.38 to 2.41 Å (of which 1 Se is now 3.41 Å away), and lies 0.9 Å off the site.", "These energies put the crystal 1 meV per atom above its competing phases of other formulas, which is within the functional's error, so it is taken as level with them, which narrows the chemical potentials' range or fixes them.", "At a charge of 0 the defect can capture a hole from the valence-band top, which frees 0.71 eV. The atoms then move, by 8.8 amu^½ Å in mass-weighted distance, and give 0.36 eV to phonons, so the emission peaks at 0.35 eV. By the forces that set off that motion, the phonons' mean energy is 8 meV, and so the Huang–Rhys factor is 44. That makes the band 0.13 eV wide at half its height in the cold, and 0.32 eV at 300 K. The two states' parabolas cross 0.09 eV up, which is the classical barrier to capture without light. Any error in HSE06's gap passes into these energies. Stiff modes rule the phonons' mean energy, so the Huang–Rhys factor is a lower bound. In our tests in GaN, this method's emission peaks were 0.15 to 0.9 eV too low.", "The charge 0 is stable by only 0.07 eV, which is within this method's error, so it may not be stable at all. Only the nearest neighbours are listed, so longer bonds may be left out.", "The remaining notes are on the crystal's structure and ground state.", "The crystal's relaxation began in space group P1 with 6 atoms in the primitive cell, and ended within 0.03 Å of the higher symmetry of space group C2."]}, "run_times": {"this_property": ["Our DFT code, r²SCAN single point, 2 runs (6 atoms): 14 s (60 k-points) and 28 s (252 k-points) on 4 vCPUs (Intel Xeon).", "Our DFT code, r²SCAN single point with band energies, 5 runs (6 atoms): from 8 s (60 k-points, bands at 15 k-points) to 53 s (60 k-points, bands at 166 k-points) on 4 vCPUs, summing to 2.1 min.", "Our DFT code, HSE06 single point with band energies (6 atoms, 96 k-points, bands at 7 k-points): 2.3 min on 16 vCPUs (Intel Xeon).", "Our DFT code, r²SCAN DFPT Γ-point phonons, permittivity and Born charges with their ground state (6 atoms, 168 k-points, 1,014-point k-mesh for the density and further k-points of its own for the field's response): 5.0 min on 16 vCPUs (Intel Xeon).", "pydefect, finite-size charge corrections, 14 runs: 2 to 3 s each on 4 vCPUs (AMD EPYC), summing to 36 s.", "Its runs, timed or not, include those on the perfect crystal, and any on an element, but not those behind its hull of competing phases."]}}